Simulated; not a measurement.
{"material": "amorphous SiO₂/largely crystalline HfO₂ with an oxide layer of 50% Yb and 50% Zr, at 3.6×10¹⁴ cations/cm²", "family": "thinner and thicker dipole layers between amorphous silica and largely crystalline hafnia", "design": {"dopant": "Zr", "codopant": "Yb", "share": 50, "cations": 4}, "added_cations_1e14_per_cm2": {"Yb": 1.81, "Zr": 1.81}, "method": "Learned potentials made this structure. NEP89 quenched the two films, and PET-MAD relaxed them, and then, with every mass set to 25 u, melted the middle of the stack at 5000 K, held it at 3200 K for 4.5 ps, cooled it to 1400 K in 9 ps and then to 100 K, and relaxed it. r²SCAN in VASP at 420 eV (PAW, Γ point, dipole correction) then relaxed it for up to 12 steps, towards 0.12 eV/Å. Atoms tagged 0 stayed where the potentials put them, and those tagged 2 moved as one body. A threshold shift is the vacuum step of a blank, which is the same stack with a layer of HfO₂, less this stack's. The learned potential is poor for open 4f shells, so it melted Lu in place of Yb, and only the DFT relaxation tells the two apart. There Yb is trivalent, with its 4f electrons held in the core, so their levels are left out of the gap. Our DFT code has no PAW file of Eu, Gd or Yb with 4f in the core, so VASP calculated these cells. The undoped ones are our DFT code's. The blank's layer has as many cations as this one. What HSE06 adds to the blank is taken from a blank with eight. No cell was tested for whether bonds still join the silica to the hafnia.", "check_against_measurements": "At this dose the method failed its check. With La, Al and Y, mean shifts from the blank were 0.165 V off, where predicting no shift gives 0.166, though the three came out in the measured order. From the stack with no layer, which wasn't the check's zero, they were 0.05 V off. The measured values were interpolated or scaled from other doses, and the other elements and quantities are unchecked at this one. No measured shift was compared for Yb. No measured shift was compared for Zr.", "limits": "There is no silicon channel, gate metal or fixed charge, and the layer was put at the interface by hand. The potentials have no explicit long-range electrostatics. PET-MAD's energies favour large dipoles more than r²SCAN's do, so it probably exaggerates differences between layers. The slab's free faces can set its gap. The melt's height is fixed by an assumed volume for each oxide, which the added thickness mostly repeats.", "note": "This is one small glass. Its step scatters from glass to glass by 0.6 to 1.2 V, depending on the layer, so only the mean of many is a prediction. A state's shares are of its weight inside VASP's PAW spheres, and another division would give other shares.", "zero_of_the_shifts": "The blank only adds HfO₂ to HfO₂, which should shift nothing, yet its vacuum step lies 0.21 ± 0.05 V from that of the stack with no layer, for an unknown cause. So the zero of these shifts is unsure by about that much, and those from the blank were mostly more negative than the measured ones. This layer's mean shift is negative from the blank and positive from the stack with no layer, so the calculation doesn't show which way it moves a threshold.", "threshold_shift_of_all_cells_V": {"mean": -0.121, "standard_error": 0.069, "cells": 128, "mean_from_the_stack_with_no_layer": 0.092}, "r2SCAN": {"vacuum_step_hafnia_less_silica_eV": -0.722, "slab_gap_eV": 4.009, "highest_filled_state_shares": {"Si": 0.0, "O": 0.92, "Hf": 0.08, "Zr": 0.0, "Yb": 0.0}, "lowest_empty_state_shares": {"Si": 0.03, "O": 0.18, "Hf": 0.16, "Zr": 0.56, "Yb": 0.08}, "threshold_shift_V": -0.865, "largest_force_left_eV_per_angstrom": 0.43, "dopants": {"Yb": {"effective_coordination_number": 5.04, "oxygen_bond_angstrom": 2.204, "share_of_its_oxygens_on_Si": 0.64, "share_of_its_oxygens_on_Hf": 0.45}, "Zr": {"effective_coordination_number": 4.84, "oxygen_bond_angstrom": 2.057, "share_of_its_oxygens_on_Si": 0.36, "share_of_its_oxygens_on_Hf": 0.64}}, "Si_O_Si_bridges": 41, "oxygens_on_one_Si": 14, "O_O_bonds": 0}, "structure_from_the_learned_potentials": {"cell_angstrom": [10.5, 10.5, 28.0], "elements": "Si Si Si Si O Si O O O O O O O O Si O Si O O O O Si Si O Si O Si Si O Si O Si O O Si O O Si Si O Si O O O Si O Si O O O O O O O O Si O O O Si O O O O O O Si O O O Si O O O O Hf Hf Hf O O Hf O Hf O Hf O O Hf O O Hf Hf O O Hf Hf O O Hf Hf O O O O Hf O O Hf O Hf O O Hf O O O O O O O Hf O O O O Hf Hf O O O O O Hf Hf O O O O O O O O Hf Hf O O O O Zr Yb O O Yb Zr O", "tags": "10110101010010101001100110010000001010010001110011011111001011010101111012222222211112211112212111111122111221212121221211121121221112221212222211111111111", "positions_angstrom": [[7.717, 8.556, 13.83], [0.029, 0.477, 6.304], [3.889, 0.265, 11.822], [2.139, 2.08, 10.115], [0.359, 4.674, 5.665], [10.082, 3.585, 10.858], [9.82, 3.483, 7.687], [7.548, 1.276, 11.639], [0.684, 6.24, 7.874], [7.592, 9.211, 12.324], [0.181, 1.954, 5.652], [3.672, 9.9, 7.956], [0.024, 7.38, 10.088], [10.15, 7.222, 5.676], [4.647, 3.765, 9.602], [7.643, 7.976, 5.754], [10.343, 6.034, 9.234], [6.54, 6.491, 7.552], [8.519, 3.264, 5.384], [4.341, 9.862, 10.566], [0.297, 0.039, 15.101], [5.299, 6.483, 8.564], [2.772, 0.63, 7.355], [6.554, 3.378, 12.748], [8.411, 10.385, 11.543], [7.267, 3.893, 7.606], [9.726, 9.904, 8.825], [6.227, 2.201, 11.685], [4.418, 3.445, 8.055], [9.18, 8.419, 6.18], [9.658, 9.838, 5.504], [4.358, 3.107, 6.485], [4.987, 6.878, 5.473], [2.139, 1.494, 8.583], [2.784, 5.785, 15.496], [1.559, 10.446, 6.512], [8.905, 7.414, 13.847], [0.732, 6.16, 6.244], [6.57, 6.749, 5.963], [5.226, 7.979, 9.158], [3.713, 6.039, 6.136], [9.44, 8.628, 7.799], [3.912, 6.239, 7.74], [5.778, 2.805, 10.255], [3.963, 8.973, 9.257], [1.258, 5.495, 15.021], [8.556, 4.02, 8.561], [9.779, 0.637, 7.748], [1.677, 8.516, 11.761], [6.357, 7.869, 14.297], [2.232, 6.563, 5.743], [0.63, 2.398, 10.557], [5.236, 5.293, 9.69], [9.832, 0.09, 12.236], [8.695, 3.299, 10.004], [9.212, 0.381, 15.37], [7.074, 5.351, 5.313], [8.817, 5.601, 8.884], [9.678, 3.757, 12.405], [9.993, 3.36, 6.075], [0.361, 4.876, 10.245], [2.506, 1.006, 11.336], [3.708, 4.437, 5.788], [0.662, 9.779, 9.57], [3.584, 1.677, 6.396], [3.946, 4.662, 15.335], [7.146, 3.866, 5.982], [3.203, 3.324, 10.266], [2.634, 8.067, 9.467], [8.573, 10.058, 9.943], [1.251, 8.413, 10.225], [5.812, 2.971, 5.751], [9.376, 0.467, 16.999], [0.713, 6.714, 22.634], [7.717, 6.714, 22.627], [4.216, 0.095, 21.156], [5.966, 2.76, 22.257], [7.716, 0.097, 21.158], [5.966, 4.23, 20.864], [9.468, 6.759, 20.671], [9.465, 2.759, 22.264], [5.684, 0.378, 16.966], [0.774, 9.771, 17.273], [7.708, 0.489, 19.1], [10.344, 7.065, 15.107], [5.967, 6.758, 20.671], [9.467, 4.23, 20.873], [4.318, 4.284, 17.434], [10.016, 8.272, 16.628], [2.433, 3.356, 17.155], [4.087, 9.851, 17.372], [7.716, 5.345, 21.154], [7.712, 3.907, 22.684], [0.735, 5.683, 18.981], [0.716, 5.347, 21.16], [7.719, 4.39, 17.173], [7.699, 2.949, 18.686], [7.78, 5.579, 18.912], [8.259, 3.365, 13.734], [2.418, 1.864, 18.603], [2.462, 0.579, 17.02], [7.613, 4.707, 15.003], [2.463, 1.51, 20.674], [2.465, 9.483, 20.873], [9.326, 1.758, 18.586], [0.694, 0.402, 18.968], [8.698, 1.76, 14.706], [0.714, 0.097, 21.16], [5.968, 1.507, 20.674], [6.114, 6.981, 18.585], [2.462, 6.761, 20.676], [9.482, 3.279, 16.977], [4.216, 5.346, 21.155], [4.254, 5.599, 19.026], [4.218, 6.712, 22.63], [3.598, 7.122, 15.065], [9.465, 9.482, 20.868], [4.217, 3.905, 22.682], [4.095, 0.307, 19.07], [5.967, 9.479, 20.867], [6.069, 1.646, 18.487], [0.683, 8.248, 18.835], [9.572, 5.829, 16.85], [0.715, 1.465, 22.635], [2.539, 5.852, 17.12], [9.455, 7.161, 18.466], [2.466, 2.759, 22.26], [4.351, 6.445, 12.696], [7.714, 9.156, 22.684], [0.713, 9.157, 22.685], [7.708, 8.097, 18.397], [6.0, 3.242, 16.975], [2.471, 7.205, 18.614], [2.465, 8.009, 22.261], [4.216, 9.154, 22.684], [0.716, 3.907, 22.687], [0.629, 2.915, 18.874], [7.716, 1.464, 22.633], [2.41, 8.577, 17.059], [4.215, 1.463, 22.629], [2.466, 4.232, 20.871], [9.465, 1.51, 20.677], [5.966, 8.008, 22.257], [9.465, 8.008, 22.257], [4.436, 8.142, 18.453], [4.996, 1.322, 12.259], [8.206, 9.735, 14.853], [1.267, 8.129, 14.194], [3.176, 7.817, 13.18], [1.06, 10.103, 13.177], [5.959, 5.844, 16.906], [4.274, 2.779, 18.793], [5.63, 5.936, 14.502], [0.662, 4.354, 17.439], [3.44, 9.902, 13.122]]}, "structure_after_r2SCAN": {"cell_angstrom": [10.5, 10.5, 28.0], "elements": "Si Si Si Si O Si O O O O O O O O Si O Si O O O O Si Si O Si O Si Si O Si O Si O O Si O O Si Si O Si O O O Si O Si O O O O O O O O Si O O O Si O O O O O O Si O O O Si O O O O Hf Hf Hf O O Hf O Hf O Hf O O Hf O O Hf Hf O O Hf Hf O O Hf Hf O O O O Hf O O Hf O Hf O O Hf O O O O O O O Hf O O O O Hf Hf O O O O O Hf Hf O O O O O O O O Hf Hf O O O O Zr Yb O O Yb Zr O", "tags": "10110101010010101001100110010000001010010001110011011111001011010101111012222222211112211112212111111122111221212121221211121121221112221212222211111111111", "positions_angstrom": [[7.627, 8.639, 13.847], [0.029, 0.477, 6.304], [3.897, 0.28, 11.822], [2.135, 2.098, 10.111], [0.359, 4.674, 5.665], [10.077, 3.598, 10.866], [9.82, 3.483, 7.687], [7.552, 1.249, 11.554], [0.684, 6.24, 7.874], [7.524, 9.223, 12.313], [0.181, 1.954, 5.652], [3.672, 9.9, 7.956], [0.05, 7.382, 10.087], [10.15, 7.222, 5.676], [4.645, 3.773, 9.599], [7.643, 7.976, 5.754], [10.342, 6.04, 9.234], [6.54, 6.491, 7.552], [8.519, 3.264, 5.384], [4.324, 9.843, 10.578], [0.247, 0.101, 15.059], [5.299, 6.483, 8.564], [2.772, 0.63, 7.355], [6.606, 3.366, 12.704], [8.387, 10.351, 11.518], [7.267, 3.893, 7.606], [9.726, 9.904, 8.825], [6.258, 2.191, 11.65], [4.418, 3.445, 8.055], [9.18, 8.419, 6.18], [9.658, 9.838, 5.504], [4.358, 3.107, 6.485], [4.987, 6.878, 5.473], [2.139, 1.494, 8.583], [2.698, 5.897, 15.492], [1.559, 10.446, 6.512], [8.787, 7.47, 13.888], [0.732, 6.16, 6.244], [6.57, 6.749, 5.963], [5.229, 7.983, 9.15], [3.713, 6.039, 6.136], [9.44, 8.628, 7.799], [3.912, 6.239, 7.74], [5.778, 2.806, 10.232], [3.966, 8.971, 9.255], [1.152, 5.565, 15.089], [8.556, 4.02, 8.561], [9.779, 0.637, 7.748], [1.704, 8.584, 11.726], [6.248, 8.004, 14.338], [2.232, 6.563, 5.743], [0.633, 2.411, 10.586], [5.236, 5.299, 9.692], [9.813, 0.025, 12.208], [8.699, 3.301, 10.002], [9.17, 0.473, 15.333], [7.074, 5.351, 5.313], [8.817, 5.601, 8.884], [9.658, 3.811, 12.406], [9.993, 3.36, 6.075], [0.361, 4.876, 10.234], [2.525, 1.025, 11.319], [3.708, 4.437, 5.788], [0.675, 9.789, 9.538], [3.584, 1.677, 6.396], [3.869, 4.783, 15.327], [7.146, 3.866, 5.982], [3.193, 3.347, 10.25], [2.639, 8.056, 9.441], [8.562, 10.002, 9.925], [1.265, 8.431, 10.202], [5.812, 2.971, 5.751], [9.343, 0.614, 16.956], [0.642, 6.945, 22.573], [7.646, 6.945, 22.566], [4.145, 0.326, 21.095], [5.894, 2.991, 22.196], [7.645, 0.328, 21.097], [5.895, 4.461, 20.803], [9.397, 6.99, 20.61], [9.394, 2.99, 22.202], [5.59, 0.612, 16.913], [0.724, 9.934, 17.258], [7.632, 0.702, 19.039], [10.264, 7.182, 15.105], [5.896, 6.989, 20.61], [9.396, 4.461, 20.812], [4.243, 4.463, 17.443], [9.99, 8.413, 16.585], [2.365, 3.545, 17.144], [4.024, 10.06, 17.322], [7.645, 5.576, 21.093], [7.641, 4.138, 22.623], [0.645, 5.883, 18.928], [0.645, 5.578, 21.098], [7.644, 4.57, 17.162], [7.635, 3.146, 18.651], [7.696, 5.778, 18.879], [8.24, 3.477, 13.747], [2.338, 2.055, 18.557], [2.38, 0.76, 16.992], [7.526, 4.814, 14.981], [2.392, 1.742, 20.613], [2.394, 9.714, 20.812], [9.253, 1.929, 18.53], [0.627, 0.599, 18.931], [8.688, 1.853, 14.645], [0.643, 0.328, 21.099], [5.897, 1.738, 20.613], [6.055, 7.188, 18.536], [2.391, 6.992, 20.615], [9.388, 3.437, 16.926], [4.145, 5.577, 21.094], [4.194, 5.82, 18.988], [4.146, 6.943, 22.568], [3.502, 7.226, 15.03], [9.394, 9.713, 20.807], [4.146, 4.136, 22.621], [4.031, 0.513, 19.016], [5.896, 9.71, 20.806], [5.987, 1.848, 18.439], [0.63, 8.439, 18.79], [9.469, 5.989, 16.819], [0.644, 1.696, 22.573], [2.498, 6.03, 17.112], [9.401, 7.342, 18.427], [2.395, 2.99, 22.199], [4.373, 6.493, 12.701], [7.643, 9.387, 22.623], [0.642, 9.388, 22.624], [7.662, 8.271, 18.34], [5.926, 3.434, 16.976], [2.434, 7.414, 18.567], [2.394, 8.24, 22.2], [4.145, 9.385, 22.622], [0.645, 4.138, 22.626], [0.542, 3.094, 18.821], [7.645, 1.695, 22.572], [2.362, 8.763, 17.024], [4.144, 1.694, 22.568], [2.395, 4.463, 20.81], [9.394, 1.741, 20.616], [5.895, 8.239, 22.196], [9.394, 8.239, 22.196], [4.396, 8.348, 18.387], [5.021, 1.325, 12.232], [8.141, 9.842, 14.825], [1.192, 8.156, 14.12], [3.166, 7.87, 13.129], [1.057, 10.156, 13.163], [5.888, 6.015, 16.875], [4.191, 2.983, 18.772], [5.59, 6.046, 14.553], [0.572, 4.519, 17.412], [3.444, 9.945, 13.136]]}, "run_times": ["melt and quench of 2 cells with the learned potential PET-MAD, 64 runs (155 atoms): 2,494 to 3,785 s each on 4 vCPUs (AMD EPYC, Intel Xeon).", "r²SCAN relaxation in VASP, 128 runs (155 atoms): 905 to 5,719 s each on 16 vCPUs (AMD EPYC, Intel Xeon).", "HSE06 single point in VASP, 4 runs (155 atoms): 1,157 to 1,692 s each on 16 vCPUs (AMD EPYC, Intel Xeon)."]}